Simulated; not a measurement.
{"step": "Cu(cod)* + O* → Cu(cyclo[CH2CH2CHCHCH2CHCHCH])* + OH*", "abbreviations": {"cod": "1,5-cyclooctadiene, C8H12"}, "face": "Cu(111)", "about": "Part of a network of reactions for the thermal atomic layer deposition of Cu on itself. The slab was cut from the crystal at rev-vdW-DF2's lattice (a = 3.608 Å), and is 6.2 Å thick, with its lowest 50% of atoms held. In rev-vdW-DF2's tests of this slab with Cl, CO and an adatom, a finer k-mesh than the energies' moved an energy of adsorption by up to 0.02 eV (1.4%), a wider cell (where the site was the same) by 0.03 eV (2.2%), and more held layers by 0.04 eV (3.0%), where the percentages are of those energies' mean size.", "method": "Plane-wave PAW DFT in our DFT code. rev-vdW-DF2 made the structures and vibrations, from starts that learned potentials proposed, and r²SCAN+rVV10, optB88-vdW and RPBE are single points on those structures. optB88-vdW is close kin to rev-vdW-DF2, so their agreement shows little, and RPBE has no dispersion, so it binds large fragments too weakly. A star marks what is adsorbed. Each fragment is alone in its cell on a clean face, where a film that grows is crowded and rough. Energies are electronic, with no zero-point energy unless they say so. The slab is Cu100, with its lowest 50 atoms held, in a cell of 1.41 nm² by 25 Å, with a dipole correction. Its k-mesh is 2×2 shifted for structures and 3×3 shifted for energies, which are extrapolated from a Gaussian smearing of 0.2 eV. Each energy had a search for lower electronic states. rev-vdW-DF2's also tested for a magnet, and the other methods have spin only where it found one. Wavenumbers are with the slab held still, so by the reduced mass the stretch of a bond to one of its atoms is too low, by up to about half where that atom is much the lighter. Reactants and products are each at their lowest found, and apart, from runs that aren't among those timed here. Atoms count as bonded within 1.22 times the sum of their covalent radii plus 0.1 Å, and hollows of different stacking aren't told apart.", "search": "The learned potential PET-MAD began 18 scans and 40 guesses with the bonds half made, and refined the lowest, which it also tried at 24 other places. Another learned potential climbed from 32 copies of the lowest tops. DFT tried 4 of the lowest paths, and a lower one may exist. Moves between sites and conformers are taken to be faster than the step. One calculator jumped between all these structures, which is the likely cause of any warning on its trajectory's energy.", "known_errors": ["Against 15 barriers of small molecules on Ru, Rh, Ir and NiAl, derived from measurements (three are those of functionals that match molecular beams, one of them RPBE), the mean absolute error was 0.41 eV (46% of the mean size) in rev-vdW-DF2, 0.50 (55%) in r²SCAN+rVV10, 0.35 (39%) in optB88-vdW and 0.16 (18%) in RPBE. On average rev-vdW-DF2 put the 7 from the gas 0.56 eV (77%) too low, the 5 splittings on the surface 0.29 eV (31%) too low and the 3 recombinations 0.28 eV (22%) too high. In rev-vdW-DF2, 29 differences between them of over 0.2 eV (0.87 on average) were 58% off, and 86% had the right sign. So rev-vdW-DF2 missed our pass mark (0.2 eV and 25%, with differences under 50% off and 85% right in sign). RPBE met it. Trends between faces are barely tested. No measured case had a halogen, a precursor or a large ligand, or was on Mo or a silicide.", "In all 26 whole reactions that were checked against tabulated enthalpies (of metal halides, carbonyls and RuO₄), all four methods put the way from the gaseous precursor to the film too far uphill, by a mean 1.6 to 1.9 eV a molecule (47% to 57% of the mean size). Their spread doesn't show this error, and how it's shared among the steps is unknown.", "A random 162 steps were searched again on PET-MAD alone, about three times as hard and from another seed. In rev-vdW-DF2 its top was over 0.1 eV lower (about 14% of a typical barrier) in 24, and that much higher in 11. Only 10 of the lower ones were converged saddles that lead to the products, and those were at most 0.5 eV lower.", "As a test of the program alone, VASP made r²SCAN+rVV10 single points on the same structures for 1099 steps of smaller fragments without spin. Its barriers differed from our DFT code's by a mean 0.004 eV (0.6% of their mean size), and by at most 0.03."], "outcome": "The top is a saddle that was converged on DFT's forces, with a negative curvature along its mode. DFT relaxations from its two sides gave the structures before and after it. Those could stop at 0.05 eV/Å, so either may be a shelf and no true minimum.", "top_above_the_reactants_eV": {"rev-vdW-DF2": 0.65, "r²SCAN+rVV10": 0.7, "optB88-vdW": 0.69, "RPBE": 0.83, "range": "0.18 eV, 25% of their mean size (0.05 eV without RPBE)"}, "reaction_energy_eV": {"rev-vdW-DF2": 0.3, "r²SCAN+rVV10": 0.27, "optB88-vdW": 0.33, "RPBE": 0.42, "range": "0.15 eV, 45% of their mean size (0.06 eV without RPBE)", "signs": "agree"}, "rates": {"about": "By transition-state theory, at kT/h over the highest in free energy of the top and the two sides, with no tunnelling, diffusion or count of equivalent paths. Where two fragments meet, a constant is per site, and is to be multiplied by both coverages. The adsorbate's atoms vibrate harmonically on a rigid slab, with imaginary modes and those under 50 cm⁻¹ raised to that, which understates the entropy of what is loosely bound.", "°C": [200, 300, 400], "forward": {"rev-vdW-DF2_zero_point_change_to_the_top_eV": -0.18, "rev-vdW-DF2_prefactor_over_the_top_at_300_°C_per_s": "3.2e+12", "log10_rate_constant_per_s": {"rev-vdW-DF2": [7.4, 8.3, 9.0], "r²SCAN+rVV10": [6.9, 7.9, 8.6], "optB88-vdW": [7.0, 8.0, 8.7], "RPBE": [5.5, 6.8, 7.7], "range": [1.9, 1.5, 1.3], "range_without_RPBE": [0.5, 0.4, 0.4]}}, "backward": {"rev-vdW-DF2_zero_point_change_to_the_top_eV": -0.11, "rev-vdW-DF2_prefactor_over_the_top_at_300_°C_per_s": "1.3e+12", "log10_rate_constant_per_s": {"rev-vdW-DF2": [9.6, 10.0, 10.3], "r²SCAN+rVV10": [8.7, 9.3, 9.7], "optB88-vdW": [9.5, 9.9, 10.2], "RPBE": [9.0, 9.5, 9.9], "range": [0.9, 0.7, 0.6], "range_without_RPBE": [0.9, 0.7, 0.6]}}}, "in_rev-vdW-DF2": {"apart": {"Cu(cod)*": "Cu to 3 Cu", "O*": "O to 3 Cu", "Cu(cyclo[CH2CH2CHCHCH2CHCHCH])*": "Cu to 3 Cu", "OH*": "O to 3 Cu"}, "along_the_path": {"before": {"eV_against_the_top_on_the_structures_mesh": -0.79, "parting_C19–H21_Å": 1.1, "forming_H21–O22_Å": 2.35, "bonded": "Cu to 3 Cu; O to 3 Cu"}, "top": {"eV_against_the_top_on_the_structures_mesh": 0.0, "parting_C19–H21_Å": 1.44, "forming_H21–O22_Å": 1.19, "bonded": "Cu to 3 Cu; O to 3 Cu"}, "after": {"eV_against_the_top_on_the_structures_mesh": -0.29, "parting_C19–H21_Å": 2.44, "forming_H21–O22_Å": 0.98, "bonded": "Cu to 3 Cu; O to 3 Cu"}}, "at_the_top": {"bonds_to_the_slab_Å": {"Cu1–Cu(s)": [2.38, 2.4, 2.71], "O22–Cu(s)": [1.97, 1.97, 1.97]}, "own_bonds_Å": {"Cu1–C2": 2.38, "Cu1–C4": 2.12, "C2–C4": 1.4, "C4–C6": 1.52, "C6–C9": 1.54, "Cu1–C12": 2.23, "C9–C12": 1.5, "Cu1–C14": 2.38, "C12–C14": 1.36, "C14–C16": 1.51, "C2–C19": 1.43, "C16–C19": 1.52, "H21–O22": 1.19}, "bader_charge_e": -0.5, "bader_charges_e": {"Cu1": 0.3, "C2": -0.07, "C4": -0.14, "C6": 0.06, "C9": 0.04, "C12": -0.1, "C14": -0.08, "C16": 0.05, "C19": -0.15, "O22": -1.05}, "work_function_eV": {"clean": 5.04, "with_it": 4.17}, "d_band_centre_of_the_bonded_atoms_when_clean_eV": -2.45, "largest_move_of_a_slab_atom_Å": 0.14, "wavenumbers_cm-1": "1273i 30 46 63 71 102 113 139 170 197 226 269 291 299 306 329 350 421 498 506 567 661 682 724 749 808 835 837 867 892 947 958 964 978 1015 1045 1091 1142 1163 1171 1208 1212 1224 1238 1267 1294 1326 1339 1374 1397 1418 1427 1460 1487 1574 2907 2934 2951 2960 2965 2970 2998 3001 3004 3016 3039", "structure_Å": "Cu1 0.00 0.00 1.91; C2 -1.93 0.14 3.30; H3 -2.83 -0.12 2.72; C4 -1.04 -0.92 3.53; H5 -1.35 -1.89 3.13; C6 -0.06 -0.97 4.70; H7 -0.45 -0.36 5.52; H8 -0.03 -2.00 5.07; C9 1.39 -0.54 4.36; H10 1.91 -1.39 3.88; H11 1.95 -0.35 5.30; C12 1.49 0.64 3.44; H13 2.39 0.68 2.81; C14 0.67 1.73 3.39; H15 0.94 2.51 2.67; C16 -0.52 2.04 4.27; H17 -0.60 3.14 4.34; H18 -0.36 1.67 5.30; C19 -1.81 1.52 3.65; H20 -2.74 2.00 3.99; H21 -1.92 2.16 2.37; O22 -2.01 2.63 1.28; Cu(s) 1.72 -1.01 0.08; Cu(s) 0.56 1.20 -0.09; Cu(s) -0.81 -1.10 -0.04; Cu(s) -0.71 3.46 0.06; Cu(s) -2.03 1.08 0.06; Cu(s) -3.40 3.42 0.12"}}, "notes": ["Whatever has over nine atoms other than H is in a wider cell than the rest. Each energy is taken against its own cell's clean slab."], "notes_on_the_results": {"doubts": ["The minimum just before the top, with the reactants side by side, lies 0.13 eV below them apart, so the barrier from there is that much higher."]}, "run_times": ["a search for a fragment's poses with the learned potential PET-MAD (121 atoms): 1,002 s on 16 vCPUs (Intel Xeon).", "a search for a step's saddles with the learned potential PET-MAD (122 atoms): 1,656 s on 16 vCPUs (Intel Xeon).", "rev-vdW-DF2 search for a saddle and its ends in our DFT code, with the learned potential PET-MAD choosing the steps, 2 runs (122 atoms): 1,320 to 1,425 s each on 16 vCPUs (AMD EPYC).", "rev-vdW-DF2 relaxation of a slab in our DFT code (100 atoms): 52 s on 16 vCPUs (AMD EPYC).", "rev-vdW-DF2 single point on a slab in our DFT code, with a search for lower electronic states, 3 runs (100 to 122 atoms): 39 to 1,211 s each on 16 vCPUs (AMD EPYC, Intel Xeon).", "r²SCAN+rVV10 single point on a slab in our DFT code, with a search for lower electronic states, 2 runs (100 to 122 atoms): 264 s each on 16 vCPUs (AMD EPYC).", "optB88-vdW single point on a slab in our DFT code, with a search for lower electronic states, 2 runs (100 to 122 atoms): 135 to 194 s each on 16 vCPUs (AMD EPYC, Intel Xeon).", "RPBE single point on a slab in our DFT code, with a search for lower electronic states, 2 runs (100 to 122 atoms): 118 to 161 s each on 16 vCPUs (Intel Xeon).", "searches for saddles and their ends with a learned potential, and not DFT (122 atoms): 16 s on one shared H100.", "rev-vdW-DF2 force constants of an adsorbate by finite differences in our DFT code, 4 runs (122 atoms): 1,354 to 2,695 s each on 16 vCPUs (AMD EPYC, Intel Xeon)."]}